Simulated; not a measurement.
{"formula": "LaBi2O4I", "space_group": "P4/mmm", "property": "phonon spectrum", "method": {"name": "harmonic phonons by finite displacements in r²SCAN", "program": "The DFT code for the forces and phonopy 4.13 for the interpolation, with our own scripts for the force constants and sums", "known_error": "In our tests of r²SCAN on insulators without moments, the highest optical frequency at Γ, without any longitudinal shift, was typically 1.3% from the measured one (91 crystals) and the entropy at 298 K 1.2% (62), with nine in ten within about 6 and 4%, but one soft polar mode was 30% too low."}, "notes": ["The force constants are from frozen waves at 7 distinct wavevectors, on a superlattice that is at least 11 Å across.", "The LO–TO splitting is from Born charges and ε∞ found by perturbation theory with r²SCAN.", "The optical frequencies at Γ are without the shift of the longitudinal modes.", "The sums over the modes are given whether or not the crystal survives to each temperature, and leave out anharmonicity and thermal expansion.", "An instability between the calculated wavevectors could be missed, as could a weak one to a uniform strain.", "The Debye temperature is that of a Debye spectrum with the same mean frequency, and can lie far from the usual one, which rests on the sound waves.", "The dispersion's lines are in the reciprocal axes of the conventional cell, and run from Γ up to the wave that doubles the primitive cell. A point with * is interpolated, which is least sure for the lowest branches, and can make a real mode imaginary. At ζ = 0 the longitudinal modes have their shift for that direction.", "The vibrations are calculated without spin–orbit coupling, which can shift them with such heavy atoms.", "The remaining notes are on the crystal's structure and ground state.", "The gap in r²SCAN is typically 20 to 30% too narrow, by our tests.", "With spin–orbit coupling a gap in r²SCAN is usually too narrow, so it needn't be nearer the real one than the gap without."], "values": {"has_imaginary_modes": false, "highest_frequency_cm-1": 523, "optical_frequencies_at_gamma_cm-1": [48, 48, 53, 53, 67, 103, 103, 112, 196, 239, 239, 245, 245, 296, 371, 388, 405, 405, 414, 414, 502], "highest_longitudinal_frequency_at_gamma_cm-1": 507, "frequencies_at_zone_boundary_cm-1": {"Z": [20, 20, 40, 42, 42, 54, 54, 73, 104, 104, 117, 198, 237, 237, 246, 246, 296, 371, 405, 405, 414, 414, 502, 507], "X": [47, 60, 60, 61, 71, 81, 91, 99, 106, 138, 169, 183, 238, 326, 348, 348, 350, 353, 359, 373, 384, 449, 456, 474], "R": [47, 60, 61, 61, 79, 84, 84, 102, 106, 126, 174, 183, 239, 328, 347, 348, 349, 355, 355, 372, 387, 439, 465, 473], "M": [62, 88, 88, 97, 97, 109, 118, 120, 133, 133, 193, 193, 215, 220, 235, 267, 267, 267, 315, 315, 424, 500, 510, 523], "A": [63, 88, 88, 99, 99, 114, 115, 118, 131, 131, 193, 193, 216, 220, 234, 267, 267, 267, 314, 314, 427, 507, 508, 516]}, "dispersion_cm-1": {"(ζ, 0, 0)": {"ζ = 0": [0, 0, 0, 48, 53, 53, 63, 67, 103, 111, 112, 196, 239, 239, 245, 296, 371, 387, 388, 405, 414, 414, 475, 502], "ζ = 1/8*": [15, 27, 44, 49, 56, 61, 70, 70, 104, 106, 127, 187, 248, 253, 254, 299, 364, 384, 386, 402, 412, 422, 476, 497], "ζ = 1/4*": [38, 44, 53, 60, 62, 73, 82, 86, 105, 112, 153, 177, 251, 272, 279, 318, 354, 376, 382, 394, 403, 436, 472, 486], "ζ = 3/8*": [47, 56, 59, 60, 65, 81, 88, 97, 106, 130, 171, 174, 242, 305, 314, 339, 349, 368, 377, 381, 387, 446, 462, 478], "ζ = 1/2": [47, 60, 60, 61, 71, 81, 91, 99, 106, 138, 169, 183, 238, 326, 348, 348, 350, 353, 359, 373, 384, 449, 456, 474]}, "(ζ, ζ, 0)": {"ζ = 0": [0, 0, 0, 48, 53, 53, 63, 67, 103, 111, 112, 196, 239, 239, 245, 296, 371, 387, 388, 405, 414, 414, 475, 502], "ζ = 1/8*": [24, 33, 55, 58, 61, 69, 69, 78, 101, 119, 127, 183, 221, 235, 289, 294, 361, 384, 392, 398, 404, 434, 480, 494], "ζ = 1/4*": [57, 63, 64, 73, 74, 82, 93, 98, 105, 153, 157, 168, 196, 221, 279, 307, 333, 365, 373, 381, 397, 472, 491, 497], "ζ = 3/8*": [61, 84, 84, 89, 94, 98, 99, 111, 123, 150, 183, 184, 198, 225, 246, 283, 288, 304, 338, 340, 416, 495, 504, 513], "ζ = 1/2": [62, 88, 88, 97, 97, 109, 118, 120, 133, 133, 193, 193, 215, 220, 235, 267, 267, 267, 315, 315, 424, 500, 510, 523]}, "(0, 0, ζ)": {"ζ = 0": [0, 0, 0, 48, 48, 53, 53, 90, 103, 103, 112, 198, 239, 239, 245, 245, 296, 371, 405, 405, 414, 414, 502, 507], "ζ = 1/8*": [7, 7, 13, 47, 47, 54, 54, 88, 103, 103, 113, 198, 239, 239, 245, 245, 296, 371, 405, 405, 414, 414, 502, 507], "ζ = 1/4*": [14, 14, 26, 45, 45, 54, 54, 82, 104, 104, 115, 198, 238, 238, 246, 246, 296, 371, 405, 405, 414, 414, 502, 507], "ζ = 3/8*": [18, 18, 36, 43, 43, 54, 54, 76, 104, 104, 117, 198, 238, 238, 246, 246, 296, 371, 405, 405, 414, 414, 501, 507], "ζ = 1/2": [20, 20, 40, 42, 42, 54, 54, 73, 104, 104, 117, 198, 237, 237, 246, 246, 296, 371, 405, 405, 414, 414, 502, 507]}}, "density_of_states": {"bin_width_cm-1": 40, "percent_of_modes": [2, 18, 19, 5, 8, 5, 6, 6, 8, 9, 4, 5, 7, 0]}, "mean_frequency_cm-1": 229, "mean_frequency_by_element_cm-1": {"La": 140, "Bi": 105, "O": 354, "I": 68}, "debye_temperature_of_the_mean_frequency_K": 440, "widest_gap_cm-1": 0, "zero_point_energy_meV_per_atom": 42.6, "vibrational_free_energy_meV_per_atom": {"50 K": 42, "100 K": 38, "200 K": 20, "298 K": -7, "600 K": -130, "1000 K": -352}, "vibrational_entropy_J_per_K_mol_atoms": {"50 K": 4.3, "100 K": 11.2, "200 K": 22.3, "298 K": 30.6, "600 K": 46.8, "1000 K": 59.3}, "isochoric_heat_capacity_J_per_K_mol_atoms": {"50 K": 7.2, "100 K": 12.8, "200 K": 19.3, "298 K": 21.9, "600 K": 24.1, "1000 K": 24.6}, "isochoric_specific_heat_at_298_K_J_per_g_K": 0.234, "mean_on_site_force_constant_N_per_m": {"La": 190, "Bi": 179, "O": 127, "I": 38}, "rms_displacement_along_one_axis_at_298_K_Å": {"La": 0.08, "Bi": 0.082, "O": 0.091, "I": 0.123}, "rms_displacement_along_one_axis_at_0_K_Å": {"La": 0.033, "Bi": 0.031, "O": 0.058, "I": 0.046}, "rms_displacement_by_axis_at_298_K_Å": {"La": {"c": 0.095, "perpendicular to c": 0.071}, "Bi": {"c": 0.084, "perpendicular to c": 0.081}, "O": {"c": 0.102, "perpendicular to c": 0.084}, "I": {"c": 0.132, "perpendicular to c": 0.118}}}, "structure": {"cell": {"a": 4.008, "c": 9.791}, "sites": [["La", "1a", 0, 0, 0], ["Bi", "2h", 0.5, 0.5, 0.2607], ["O", "4i", 0, 0.5, 0.1539], ["I", "1b", 0, 0, 0.5]], "relaxed_in": "r²SCAN", "starting_structure": "a measured one from the Crystallography Open Database"}, "ground_state": {"method": "r²SCAN", "program": "dft", "energy_above_hull_meV_per_atom": 0, "magnetic_order": "none"}, "notes_on_the_results": {"notes": ["The zone's boundary is listed only where a wave doubles the cell. The softest mode there has 71% of its kinetic energy on Bi and 20% on La, and moves the atoms mostly perpendicular to c.", "The spectrum has no gap wider than 6 cm⁻¹."]}, "run_times": {"this_property": ["r²SCAN single point, 9 runs (8 atoms, 144 k-points): 11 to 27 s each on 4 vCPUs (AMD EPYC), summing to 3.5 min.", "r²SCAN single point, 24 runs: from 15 s (16 atoms, 72 k-points) to 47 s (32 atoms, 36 k-points) on 16 vCPUs (AMD EPYC), summing to 9.3 min.", "r²SCAN DFPT permittivity and Born charges with their ground state (8 atoms, 100 k-points, further k-points of its own for the field's response): 51 s on 4 vCPUs (AMD EPYC).", "phonopy, phonon spectrum and thermal properties from given force constants (8 atoms): 3 s on 4 vCPUs (AMD EPYC).", "phonopy, phonon density of states from given force constants (8 atoms): 2 s on 4 vCPUs (AMD EPYC).", "phonopy, phonon dispersion from given force constants (8 atoms): 2 s on 4 vCPUs (AMD EPYC).", "Together these used 2.8 vCPU-hours."]}}